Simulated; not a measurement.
{"material": "A free film of cubic (Fm-3m) HfO2 with (110) faces, 8 layers of cations thick, at its crystal's own lattice, bare", "series": ["A free film of HfO2, about 1.5 nm thick, at its crystal's own lattice, bare. What changes is the phase and its face.", "A free film of HfO2 with faces that come from the fluorite cube's {110}, 8 layers of cations thick, at its crystal's own lattice, bare. What changes is the phase and its face.", "A free film of a compound in the phase cubic (Fm-3m) with (110) faces, 8 layers of cations thick, at its crystal's own lattice, bare. What changes is the compound.", "A free film of cubic (Fm-3m) HfO2 with (110) faces, at its crystal's own lattice, bare. What changes is the thickness.", "A free film of cubic (Fm-3m) HfO2 with (110) faces, 8 layers of cations thick, at its crystal's own lattice, with both faces ended alike. What changes is the ending."], "method": "Plane-wave PAW DFT in VASP 6.6.1, with static nuclei and a 600 eV cutoff, on a neutral periodic film of Hf16O32 with 14 Å of vacuum and a dipole correction. It was cut from the crystal's r²SCAN+rVV10 structure (indexed on a cell of 5.040, 5.040 and 5.040 Å at 90.0°, 90.0° and 90.0°), with a face of 5.040 × 7.127 Å at 90.0°. Energies are on a 2×1 k-mesh that is shifted off Γ. Levels are on a 2×2 one with Γ, which can miss a band's edge, and so are HSE06's energies, as differences from r²SCAN+rVV10's. One-shot HSE06 is HSE06's energy and levels on r²SCAN+rVV10's orbitals, without self-consistency. There is no vibrational energy, substrate or electrode. The learned potential PET-MAD, with an electrostatic term of ours, relaxed 196 arrangements of a face on 1 cut between the layers of cations, with the inside held, and then 43 whole films. It also relaxed 1 start made from the forms that like films take at another thickness or strain, in a smaller cell or in a like compound. With steps from PET-MAD, r²SCAN+rVV10 relaxed 8 structures, and this is the lowest. The others ended +0.00, +0.00, +0.00, +0.00, +0.17, +0.17 and +0.18 eV from it. One that only DFT keeps may have little or no barrier against leaving its phase. No larger cell was searched, and no other phase unless this film or a like one fell into it. Every atom was free, with no symmetry. The other functionals' values are single points on that structure and on its crystal's. By our own marks, a film keeps its phase if at most a twentieth of its middle layers' bonds break, as few are new, and as vectors they lie within 0.11 Å of the crystal's on average. A bond that moves by over 1.2 Å counts as broken.", "known_errors": ["r²SCAN+rVV10's bare surface energies, as means over Wulff shapes, against 17 measured on oxides, nearly all by calorimetry on powders: 28% off on average (our mark is 25%), and 7 are too large in size; the changes between them are 79% off (mark 50%), and 37 of 49 go the right way. This missed our marks. The measurements disagree too: monoclinic ZrO2 has 3.45 J/m² by its heat of solution (Radha et al., 2009), and 1.93 by that of adsorbing water (Drazin and Castro, 2015).", "r²SCAN+rVV10's shifts of the outer atoms, against 18 from diffraction on TiO2, Al2O3, MgO and ZnO: 64% off on average (our mark is 40%), and 12 are too large in size; 16 of 18 have the right sign. This missed our marks.", "The crystals' ionisation energies in HSE06, one-shot or self-consistent, against 9 from photoemission on oxides and GaN: 7% off on average (our mark is 10%), and 3 are too large in size; the changes between them are 71% off (mark 50%), and 24 of 27 go the right way. This missed our marks.", "A search with twice the effort, from another seed, found a lower form, by over 0.02 J/m², in 0 of 40 bare films that keep their phase. The largest gain was 0.00 J/m², or 0% of their mean surface energy.", "The records give the forms so found, but a film with no such start may have missed as much.", "In PBEsol, Quantum ESPRESSO's energies for each area differ from VASP's by 1.1% on average, in 82 of our bare films.", "On average over the 348 of our bare HfO2 films that had both, one-shot HSE06 differs from self-consistent HSE06 by 0.3% in the energy for each area, +0.05 eV (+0.6%) in the ionisation energy and +0.13 eV (+2.5%) in the gap.", "Another code, our DFT code, with its own PAW files, puts the polar, antipolar and tetragonal crystals' r²SCAN+rVV10 energies over the monoclinic's within 2.1 meV per cation of VASP's, and within 3.5%."], "doubts": ["Some of these results are doubtful; see the notes after them."], "thickness_at_the_crystal's_density_nm": 1.43, "r²SCAN+rVV10_phase": "Of the 96 bonds that its middle has as cut, it has broken 8, and it has made 0 new. As vectors they lie 0.39 Å from the crystal's. The coordination there is 6.5. So it has left its phase, as it was cut. Of the compound's crystals that we calculated, each turned and strained to fit, the nearest to its middle is tetragonal (P4₂/nmc), with the atoms a root-mean-square 0.18 Å off, and the next is cubic P-43m (the rhombohedral R3m phase before any strain), at 0.26 Å. That is no close fit.", "energies": {"about": "The film's energy over that of its crystal, for the area of its two faces, so it's their mean.", "excess_energy_J_per_m2": {"r²SCAN+rVV10": 1.648, "r²SCAN": 1.342, "PBEsol": 1.254, "LDA": 1.516, "one-shot HSE06": 1.191, "HSE06": 1.184, "spread_as_percent_of_the_main_value": 28}, "the_compound's_usual_phase": "monoclinic (P2₁/c)", "the_film's_energy_over_that_phase's_crystal_meV_per_cation": {"r²SCAN+rVV10": 665.0, "r²SCAN": 609.3, "PBEsol": 554.7, "LDA": 590.7, "one-shot HSE06": 572.0, "HSE06": 568.9}, "its_own_crystal's_part_of_that_meV_per_cation": {"r²SCAN+rVV10": 203.1, "r²SCAN": 233.2, "PBEsol": 203.4, "LDA": 166.0, "one-shot HSE06": 238.1, "HSE06": 237.2}}, "r²SCAN+rVV10_stress": {"about": "The film's stress beyond its crystal's, as the mean of its two faces. It's positive where a face would shrink, and x is along the cell's first axis.", "excess_stress_N_per_m": {"xx": -12.14, "yy": 9.25, "xy": -0.05}}, "levels_eV": {"the_top's_vacuum_over_the_bottom's": {"r²SCAN+rVV10": 0.0, "r²SCAN": 0.0, "PBEsol": 0.0, "LDA": 0.0, "HSE06": 0.0}, "about_the_edges": "Against the vacuum beside each face. The film's own edges are its last filled and first empty levels, wherever in the film they lie.", "the_film's_own_edges": {"r²SCAN+rVV10": {"top": {"ionisation_energy": 5.55, "electron_affinity": 1.59}, "bottom": {"ionisation_energy": 5.55, "electron_affinity": 1.59}, "gap": 3.97}, "one-shot HSE06": {"top": {"ionisation_energy": 6.32, "electron_affinity": 1.19}, "bottom": {"ionisation_energy": 6.32, "electron_affinity": 1.19}, "gap": 5.13}, "HSE06": {"top": {"ionisation_energy": 6.25, "electron_affinity": 1.26}, "bottom": {"ionisation_energy": 6.25, "electron_affinity": 1.26}, "gap": 4.99}}}, "r²SCAN+rVV10_structure": {"about": "Coordinations are Hoppe's effective ones, with their weighted bond lengths. An anion's charge is Bader's, with its hydrogens'. A face's anions are those down to 1.2 Å under its outer layer of cations.", "space_group_within_0.05_A": "P2_1/m", "its_cut_leaves_two_like_faces": true, "the_crystal": {"coordination": 8.0, "bond_A": 2.182, "bader_charge_e": 2.7, "anions": ["8 O on 4 cations at 2.18 Å, -1.35 e"]}, "layers_of_cations_from_the_top": {"coordination": [5.7, 6.7, 6.3, 6.7, 6.7, 6.3, 6.7, 5.7], "bond_A": [2.096, 2.124, 2.104, 2.126, 2.126, 2.104, 2.124, 2.096], "bader_charge_e": [2.6, 2.63, 2.64, 2.66, 2.66, 2.64, 2.63, 2.6]}, "spacings_between_them_A": [1.236, 2.377, 1.432, 2.184, 1.432, 2.377, 1.237], "their_changes_from_the_crystal's_percent": [-30.6, 33.4, -19.6, 22.6, -19.6, 33.4, -30.6], "each_face's_anions_and_any_foreign_ones_inside": {"top": ["4 O on 3 cations at 2.13 Å, -1.31 e"], "bottom": ["4 O on 3 cations at 2.13 Å, -1.31 e"]}, "cell_A": [[5.04, 0.0, 0.0], [0.0, 7.127, 0.0], [0.0, 0.0, 27.0]], "fractional_positions": {"O": "0.8964 0.5000 0.7406; 0.8964 0.0000 0.7406; 0.4211 0.4998 0.7382; 0.4211 0.9998 0.7382; 0.9387 0.7499 0.6723; 0.9387 0.2499 0.6723; 0.4277 0.7498 0.6688; 0.4277 0.2498 0.6688; 0.2542 0.9999 0.6036; 0.2542 0.4999 0.6036; 0.7463 0.9999 0.5988; 0.7463 0.4999 0.5988; 0.8224 0.2499 0.5338; 0.8224 0.7499 0.5338; 0.3141 0.7498 0.5328; 0.3141 0.2498 0.5328; 0.1860 0.4999 0.4672; 0.1860 0.9999 0.4672; 0.6777 0.4998 0.4661; 0.6777 0.9998 0.4661; 0.7539 0.2498 0.4011; 0.7539 0.7498 0.4011; 0.2460 0.7498 0.3964; 0.2460 0.2498 0.3964; 0.0726 0.4999 0.3312; 0.0726 0.9999 0.3312; 0.5616 0.9998 0.3277; 0.5616 0.4998 0.3277; 0.0792 0.2499 0.2618; 0.0792 0.7499 0.2618; 0.6039 0.7497 0.2594; 0.6039 0.2497 0.2594", "Hf": "0.6722 0.7499 0.7273; 0.6722 0.2499 0.7273; 0.1611 0.4999 0.6815; 0.1611 0.9999 0.6815; 0.5458 0.2499 0.5935; 0.5458 0.7499 0.5935; 0.0282 0.9999 0.5404; 0.0282 0.4999 0.5404; 0.4720 0.7498 0.4595; 0.4720 0.2498 0.4595; 0.9544 0.4998 0.4065; 0.9544 0.9998 0.4065; 0.3392 0.7498 0.3184; 0.3392 0.2498 0.3184; 0.8281 0.9998 0.2727; 0.8281 0.4998 0.2726"}}, "notes_on_the_results": {"doubts": ["This film has left the phase that it was cut from, so its values are those of what it became, and its energy for each area isn't that phase's surface energy. "]}, "run_times": ["a crystal's r²SCAN+rVV10 relaxation in VASP, with steps from PET-MAD, 6 runs (12 atoms): 264 to 519 s each on 8 vCPUs (AMD EPYC).", "a search of the faces with the learned potential PET-MAD, 2 runs (48 atoms): 298 to 606 s each on 16 vCPUs (AMD EPYC).", "a film's r²SCAN+rVV10 relaxation in VASP, with steps from PET-MAD, 10 runs (48 atoms): 314 to 2,149 s each on 16 vCPUs (AMD EPYC, Intel Xeon).", "relaxations with the learned potential PET-MAD (48 atoms): 67 s on 8 vCPUs (AMD EPYC).", "a film's single points in VASP, in r²SCAN+rVV10, r²SCAN, PBEsol and the LDA, with Bader's charges by critic2 (48 atoms): 440 s on 16 vCPUs (Intel Xeon).", "a film's one-shot HSE06 single point in VASP, after one in r²SCAN+rVV10 (48 atoms): 678 s on 16 vCPUs (AMD EPYC).", "a film's HSE06 single point in VASP, after one in r²SCAN+rVV10 (48 atoms): 4,275 s on 32 vCPUs (AMD EPYC).", "a crystal's single points in VASP, in r²SCAN+rVV10, r²SCAN, PBEsol and the LDA, with Bader's charges by critic2, 2 runs (12 atoms): 151 to 262 s each on 8 vCPUs (AMD EPYC).", "a crystal's one-shot HSE06 single point in VASP, after one in r²SCAN+rVV10, 3 runs (12 atoms): 135 to 154 s each on 8 vCPUs (AMD EPYC).", "a crystal's HSE06 single point in VASP, after one in r²SCAN+rVV10, 3 runs (12 atoms): 523 to 628 s each on 32 vCPUs (AMD EPYC, Intel Xeon).", "a crystal's r²SCAN+rVV10 relaxation in VASP, with steps from PET-MAD, 3 runs (12 to 24 atoms): 415 to 482 s each on 16 vCPUs (AMD EPYC).", "a crystal's single points in VASP, in r²SCAN+rVV10, r²SCAN, PBEsol and the LDA, with Bader's charges by critic2 (12 atoms): 176 s on 16 vCPUs (AMD EPYC)."]}